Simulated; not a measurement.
{"material": "amorphous Ca₀.₇Ga₀.₃O₀.₉₉N₀.₁₁ on Ge", "family": "amorphous insulators on silicon, germanium and other cubic channels", "design": {"channel": "Ge", "host": "Ca", "guest": "Ga", "share": 0.3, "nitrogen": 0.1}, "what": "one periodic stack of amorphous Ca₀.₇Ga₀.₃O₀.₉₉N₀.₁₁ and Ge(001), with two interfaces", "formula": "Ca49Ga21Ge88N9O83", "method": "A stack is periodic, with two abrupt interfaces on Ge(001), and has no native oxide, interlayer, hydrogen or fixed charge. The insulator has just enough extra anions to take the electrons of the faces' cut bonds. The insulator was melted and quenched between the faces by the learned potential PET-MAD, with every mass set to 25 u, under restraints that keep the channel whole, its back bonds free of anions, the anions apart and the film unpolarised. Then r²SCAN relaxed it for up to about eight steps at one k-point, with the channel's inner planes held, and lined up the two sides by the potentials at their atoms. The insulator's edges are medians over 6 cells of the glass alone, which PET-MAD quenched and r²SCAN relaxed. They are from PBE0 with 1/ε∞ of exact exchange, in one snapshot of PET-MAD's zero-point and 300 K vibrations. The channel's edges are HSE06's at r²SCAN's lattice, with the valence edge raised as spin–orbit coupling raises r²SCAN's. The code is our DFT code, but for the channel's lattice and spin–orbit shift and the glass's ε∞, which are VASP's.", "check_against_measurements": {"summary": "This method failed its check, against internal photoemission from one group on 12 channels and photoemission from seven groups on silicon. Between channels, a change in the insulator's conduction edge over the channel's valence edge was 0.68 eV off (root mean square), where 0.5 was allowed and predicting no change gives 0.70. A change of insulator was 0.69 eV off for electrons, against 0.64, and 0.87 for holes, against 0.92. Without silica, both were about twice as far off as predicting no change. Against internal photoemission, the conduction edges of insulators other than silica lay 0.5 eV too low on silicon, on average, and 0.5 eV too high on germanium. Barriers for holes were 0.7 eV too high on average, and Al₂O₃'s and HfO₂'s on silicon 0.9 to 2.3 eV too high. Nine of the alloy channels weren't compared, SiGe among them. The channel's gap, which the barrier for electrons subtracts, is unchecked, as are the density, the permittivity and the bonds.", "properties": {}}, "caveats": ["The potential feels no long-range field, and it sets where the ions near the interface end up, and so the interface's dipole. Melting eight pairs again in r²SCAN moved their mean barriers by up to 0.7 eV, and the standard errors leave that out.", "A stack has a gap if r²SCAN gives it over 0.3 eV at its one k-point. The others are averaged in, and the mean is unsound if they are the majority.", "By our own rule, a cell is partly crystallised if its cations' strongest Bragg peak is over half a perfect crystal's. Glassy ones have 0.15 to 0.4 of it, and some lie between.", "The hybrid's gaps of these glasses can miss those of real films by about 2 eV either way. Silica's is 9.9 eV against a measured 8.9 (Afanas'ev and Stesmans, 2000)."], "this_stack": {"electron_barrier_ev": 1.799, "hole_barrier_ev": 1.914, "r2scan_gap_at_one_k_point_ev": 0.974}, "mean_of_all_stacks": {"electron_barrier_ev": 1.642, "hole_barrier_ev": 2.074, "percent_with_a_gap": 80.0}, "partly_crystallised": false, "strongest_bragg_peak_of_the_cations": 0.171, "mean_atom_of_the_channel_faces": {"bonds_to_insulator_anions": 2.0, "bonds_to_insulator_cations": 0.062, "bonds_along_the_face": 0.0, "share_with_under_four_bonds": 0.0}, "largest_force_left_ev_angstrom": 0.517, "quench_ps": 14.4, "structure_from_learned_potential": {"lattice_angstrom": [[11.361, 0.0, 0.0], [0.0, 11.361, 0.0], [0.0, 0.0, 35.809]], "sites_fractional": [["Ge", 0.0055, 0.0336, 0.3957], ["Ge", 0.2468, 0.2142, 0.395], ["Ge", 0.9917, 0.4631, 0.4039], ["Ge", 0.2699, 0.7796, 0.3962], ["Ge", 0.4925, 0.9937, 0.3934], ["Ge", 0.7643, 0.2676, 0.3954], ["Ge", 0.5073, 0.5235, 0.3925], ["Ge", 0.7272, 0.7256, 0.4024], ["Ge", 0.1342, 0.3697, 0.3599], ["Ge", 0.3799, 0.1201, 0.3521], ["Ge", 0.1186, 0.8826, 0.3596], ["Ge", 0.3719, 0.6369, 0.3551], ["Ge", 0.6287, 0.3854, 0.3566], ["Ge", 0.8732, 0.1347, 0.3538], ["Ge", 0.634, 0.8716, 0.3583], ["Ge", 0.8788, 0.6168, 0.3642], ["Ge", 0.0052, 0.2561, 0.3171], ["Ge", 0.246, 0.9961, 0.3165], ["Ge", 0.998, 0.7481, 0.3212], ["Ge", 0.2499, 0.5012, 0.3188], ["Ge", 0.505, 0.2554, 0.3174], ["Ge", 0.7514, 0.0, 0.3177], ["Ge", 0.5037, 0.7552, 0.317], ["Ge", 0.757, 0.5044, 0.3181], ["Ge", 0.125, 0.125, 0.2776], ["Ge", 0.375, 0.375, 0.2776], ["Ge", 0.125, 0.625, 0.2776], ["Ge", 0.375, 0.875, 0.2776], ["Ge", 0.625, 0.125, 0.2776], ["Ge", 0.875, 0.375, 0.2776], ["Ge", 0.625, 0.625, 0.2776], ["Ge", 0.875, 0.875, 0.2776], ["Ge", 0.0, 0.0, 0.2379], ["Ge", 0.25, 0.25, 0.2379], ["Ge", 0.0, 0.5, 0.2379], ["Ge", 0.25, 0.75, 0.2379], ["Ge", 0.5, 0.0, 0.2379], ["Ge", 0.75, 0.25, 0.2379], ["Ge", 0.5, 0.5, 0.2379], ["Ge", 0.75, 0.75, 0.2379], ["Ge", 0.125, 0.375, 0.1983], ["Ge", 0.375, 0.125, 0.1983], ["Ge", 0.125, 0.875, 0.1983], ["Ge", 0.375, 0.625, 0.1983], ["Ge", 0.625, 0.375, 0.1983], ["Ge", 0.875, 0.125, 0.1983], ["Ge", 0.625, 0.875, 0.1983], ["Ge", 0.875, 0.625, 0.1983], ["Ge", 0.0, 0.25, 0.1586], ["Ge", 0.25, 0.0, 0.1586], ["Ge", 0.0, 0.75, 0.1586], ["Ge", 0.25, 0.5, 0.1586], ["Ge", 0.5, 0.25, 0.1586], ["Ge", 0.75, 0.0, 0.1586], ["Ge", 0.5, 0.75, 0.1586], ["Ge", 0.75, 0.5, 0.1586], ["Ge", 0.125, 0.125, 0.119], ["Ge", 0.375, 0.375, 0.119], ["Ge", 0.125, 0.625, 0.119], ["Ge", 0.375, 0.875, 0.119], ["Ge", 0.625, 0.125, 0.119], ["Ge", 0.875, 0.375, 0.119], ["Ge", 0.625, 0.625, 0.119], ["Ge", 0.875, 0.875, 0.119], ["Ge", 0.0011, 0.9999, 0.0774], ["Ge", 0.2532, 0.2514, 0.0774], ["Ge", 0.0106, 0.487, 0.0768], ["Ge", 0.2555, 0.7489, 0.0792], ["Ge", 0.5028, 0.9952, 0.0784], ["Ge", 0.7544, 0.2496, 0.079], ["Ge", 0.498, 0.5008, 0.0786], ["Ge", 0.7594, 0.7437, 0.0784], ["Ge", 0.1461, 0.3755, 0.0308], ["Ge", 0.3748, 0.1195, 0.0394], ["Ge", 0.1353, 0.8741, 0.0395], ["Ge", 0.3838, 0.6332, 0.0375], ["Ge", 0.6216, 0.3704, 0.0411], ["Ge", 0.8874, 0.1374, 0.0372], ["Ge", 0.6367, 0.8728, 0.0396], ["Ge", 0.8812, 0.6081, 0.0388], ["Ge", 0.0444, 0.2213, 0.9911], ["Ge", 0.251, 0.0031, 0.9967], ["Ge", 0.0272, 0.7248, 0.0043], ["Ge", 0.2577, 0.5395, 0.9898], ["Ge", 0.5083, 0.2351, 0.0007], ["Ge", 0.7374, 0.0249, 0.0022], ["Ge", 0.536, 0.7354, 0.9979], ["Ge", 0.7376, 0.4938, 0.9992], ["O", 0.4177, 0.0565, 0.593], ["O", 0.9359, 0.46, 0.68], ["O", 0.6456, 0.2461, 0.5865], ["Ca", 0.5266, 0.9173, 0.5641], ["O", 0.3907, 0.6394, 0.5073], ["Ca", 0.193, 0.6131, 0.4802], ["O", 0.8006, 0.0914, 0.7594], ["Ga", 0.6255, 0.8492, 0.8002], ["O", 0.6208, 0.6206, 0.891], ["Ca", 0.5359, 0.4824, 0.9345], ["Ca", 0.7099, 0.9794, 0.4579], ["O", 0.7114, 0.2415, 0.6847], ["O", 0.6361, 0.6158, 0.9826], ["Ca", 0.8357, 0.8567, 0.6278], ["O", 0.12, 0.1321, 0.4123], ["Ca", 0.7316, 0.3504, 0.6344], ["O", 0.512, 0.7976, 0.9541], ["N", 0.0666, 0.1956, 0.6727], ["O", 0.2416, 0.7553, 0.443], ["Ga", 0.0433, 0.6703, 0.5588], ["O", 0.0339, 0.7109, 0.5096], ["O", 0.7901, 0.0058, 0.9566], ["O", 0.3395, 0.1863, 0.657], ["Ga", 0.0259, 0.3345, 0.7023], ["O", 0.1154, 0.6564, 0.7397], ["O", 0.2815, 0.4586, 0.8041], ["O", 0.8285, 0.0259, 0.5099], ["O", 0.6657, 0.1413, 0.8977], ["O", 0.2622, 0.4292, 0.5086], ["Ca", 0.3438, 0.2819, 0.9056], ["Ca", 0.9522, 0.9466, 0.928], ["O", 0.3563, 0.6714, 0.6529], ["O", 0.9396, 0.0115, 0.8656], ["Ca", 0.9779, 0.6617, 0.6976], ["O", 0.5059, 0.3674, 0.8819], ["Ca", 0.9036, 0.9042, 0.7591], ["Ca", 0.7697, 0.67, 0.9313], ["O", 0.7034, 0.2055, 0.4362], ["Ga", 0.9218, 0.3764, 0.8325], ["O", 0.6324, 0.243, 0.8239], ["O", 0.1325, 0.8218, 0.9089], ["O", 0.2091, 0.8898, 0.6252], ["Ca", 0.2689, 0.7413, 0.7112], ["Ga", 0.1968, 0.2387, 0.6402], ["O", 0.1157, 0.6453, 0.6528], ["Ca", 0.0092, 0.4943, 0.6243], ["O", 0.9488, 0.2226, 0.8185], ["O", 0.4145, 0.7874, 0.7487], ["N", 0.3247, 0.9719, 0.9508], ["O", 0.6089, 0.624, 0.4171], ["N", 0.756, 0.4316, 0.9528], ["O", 0.9125, 0.3217, 0.8831], ["Ga", 0.4168, 0.4738, 0.5182], ["Ca", 0.905, 0.6253, 0.8455], ["O", 0.0411, 0.5, 0.5551], ["Ga", 0.8616, 0.8737, 0.8522], ["Ca", 0.8688, 0.2136, 0.4762], ["O", 0.697, 0.5193, 0.5986], ["Ca", 0.3691, 0.3563, 0.7601], ["Ca", 0.1078, 0.4797, 0.7659], ["Ga", 0.9103, 0.4307, 0.9312], ["O", 0.4337, 0.4426, 0.4249], ["O", 0.1222, 0.166, 0.5968], ["O", 0.1396, 0.6448, 0.9773], ["Ca", 0.5342, 0.9923, 0.927], ["O", 0.398, 0.1611, 0.7467], ["O", 0.1916, 0.361, 0.7187], ["O", 0.4877, 0.4149, 0.6608], ["N", 0.9891, 0.2867, 0.9483], ["Ca", 0.7721, 0.0981, 0.5752], ["O", 0.848, 0.3538, 0.5169], ["Ca", 0.5958, 0.1472, 0.7727], ["Ca", 0.2816, 0.4875, 0.6766], ["O", 0.4297, 0.1147, 0.8749], ["Ga", 0.5591, 0.2188, 0.8683], ["Ga", 0.2024, 0.048, 0.9278], ["O", 0.3151, 0.8872, 0.5293], ["O", 0.6541, 0.5863, 0.7013], ["O", 0.1572, 0.1447, 0.8906], ["Ca", 0.2414, 0.0094, 0.5765], ["Ga", 0.1967, 0.4951, 0.8473], ["Ga", 0.0654, 0.2814, 0.9008], ["Ca", 0.9168, 0.5314, 0.4998], ["O", 0.7099, 0.8453, 0.7578], ["O", 0.7521, 0.6232, 0.5257], ["O", 0.4337, 0.4433, 0.5696], ["Ca", 0.7653, 0.2169, 0.9429], ["O", 0.904, 0.2997, 0.6055], ["Ca", 0.3882, 0.9845, 0.6562], ["Ca", 0.4579, 0.2507, 0.6026], ["Ga", 0.4142, 0.9774, 0.8455], ["N", 0.9468, 0.3356, 0.7477], ["O", 0.5876, 0.8561, 0.5007], ["Ca", 0.0785, 0.9602, 0.6709], ["Ca", 0.0157, 0.9902, 0.4918], ["O", 0.9257, 0.0107, 0.437], ["Ca", 0.6144, 0.4803, 0.8397], ["Ca", 0.1677, 0.3053, 0.4715], ["Ca", 0.7765, 0.8358, 0.5275], ["O", 0.9141, 0.8626, 0.6913], ["Ga", 0.9362, 0.1845, 0.7664], ["O", 0.3439, 0.5509, 0.949], ["O", 0.553, 0.6965, 0.8168], ["Ca", 0.3287, 0.7568, 0.9224], ["O", 0.8891, 0.7835, 0.8945], ["Ga", 0.9773, 0.1769, 0.6289], ["O", 0.5656, 0.3593, 0.7401], ["O", 0.4667, 0.7385, 0.5807], ["Ga", 0.2279, 0.7296, 0.6271], ["Ga", 0.5862, 0.7569, 0.8655], ["O", 0.2648, 0.958, 0.8253], ["Ca", 0.2078, 0.1498, 0.7222], ["Ga", 0.7925, 0.619, 0.5757], ["O", 0.5693, 0.9867, 0.6868], ["N", 0.6992, 0.8712, 0.8474], ["O", 0.6191, 0.1273, 0.9839], ["O", 0.962, 0.8076, 0.8164], ["O", 0.4564, 0.8565, 0.8793], ["O", 0.8904, 0.0427, 0.6268], ["N", 0.1222, 0.0866, 0.9739], ["Ca", 0.673, 0.3943, 0.5454], ["O", 0.2102, 0.6793, 0.5743], ["Ca", 0.4071, 0.8876, 0.4731], ["O", 0.7164, 0.9104, 0.5806], ["Ca", 0.3545, 0.9658, 0.7617], ["O", 0.0549, 0.4848, 0.4492], ["Ca", 0.7924, 0.1335, 0.8481], ["O", 0.5502, 0.4223, 0.4961], ["O", 0.798, 0.4743, 0.8247], ["Ca", 0.0938, 0.0821, 0.8291], ["O", 0.058, 0.0716, 0.7649], ["Ga", 0.5293, 0.4887, 0.7076], ["Ga", 0.3485, 0.739, 0.5476], ["O", 0.194, 0.3951, 0.6258], ["O", 0.4589, 0.2983, 0.9592], ["O", 0.5216, 0.0377, 0.4395], ["O", 0.8824, 0.3528, 0.4183], ["O", 0.2448, 0.953, 0.7049], ["O", 0.186, 0.3786, 0.884], ["N", 0.9189, 0.7023, 0.5924], ["Ca", 0.1485, 0.8054, 0.8445], ["Ca", 0.2368, 0.473, 0.5715], ["O", 0.9483, 0.7759, 0.9648], ["O", 0.3894, 0.5376, 0.7297], ["O", 0.7562, 0.7801, 0.4468], ["Ca", 0.5112, 0.2225, 0.6931], ["Ca", 0.7665, 0.397, 0.7242], ["Ca", 0.508, 0.2812, 0.4507], ["Ca", 0.7553, 0.0549, 0.6943], ["Ca", 0.0062, 0.2982, 0.5522], ["Ca", 0.5066, 0.579, 0.6171], ["O", 0.5134, 0.9775, 0.8032], ["O", 0.2494, 0.6462, 0.8539], ["O", 0.0539, 0.1792, 0.5015], ["O", 0.3151, 0.2321, 0.4382], ["Ca", 0.3781, 0.643, 0.7899], ["O", 0.0419, 0.4891, 0.8267], ["Ga", 0.0266, 0.7038, 0.9217], ["N", 0.9523, 0.5674, 0.9088], ["Ca", 0.5984, 0.6561, 0.4849], ["Ca", 0.5843, 0.7821, 0.7159], ["O", 0.3876, 0.8821, 0.4062]]}, "structure_after_r2scan": {"lattice_angstrom": [[11.361, 0.0, 0.0], [0.0, 11.361, 0.0], [0.0, 0.0, 35.809]], "sites_fractional": [["Ge", 0.0052, 0.0321, 0.3942], ["Ge", 0.238, 0.2204, 0.3916], ["Ge", 0.9777, 0.4646, 0.4026], ["Ge", 0.2605, 0.7676, 0.3955], ["Ge", 0.4761, 0.9866, 0.3947], ["Ge", 0.7616, 0.2635, 0.393], ["Ge", 0.5168, 0.5222, 0.3945], ["Ge", 0.7289, 0.7289, 0.4025], ["Ge", 0.1251, 0.3745, 0.3594], ["Ge", 0.3739, 0.1179, 0.3522], ["Ge", 0.1158, 0.878, 0.3592], ["Ge", 0.3726, 0.6283, 0.3569], ["Ge", 0.6252, 0.3819, 0.3559], ["Ge", 0.8736, 0.1327, 0.3524], ["Ge", 0.6279, 0.8728, 0.3595], ["Ge", 0.8729, 0.6179, 0.3632], ["Ge", 0.004, 0.2557, 0.316], ["Ge", 0.2434, 0.9928, 0.3161], ["Ge", 0.9954, 0.746, 0.3198], ["Ge", 0.2489, 0.4999, 0.3181], ["Ge", 0.5015, 0.2518, 0.3169], ["Ge", 0.7481, 0.9978, 0.3173], ["Ge", 0.5007, 0.7522, 0.3177], ["Ge", 0.7538, 0.5028, 0.3174], ["Ge", 0.125, 0.125, 0.2776], ["Ge", 0.375, 0.375, 0.2776], ["Ge", 0.125, 0.625, 0.2776], ["Ge", 0.375, 0.875, 0.2776], ["Ge", 0.625, 0.125, 0.2776], ["Ge", 0.875, 0.375, 0.2776], ["Ge", 0.625, 0.625, 0.2776], ["Ge", 0.875, 0.875, 0.2776], ["Ge", 0.0, 0.0, 0.2379], ["Ge", 0.25, 0.25, 0.2379], ["Ge", 0.0, 0.5, 0.2379], ["Ge", 0.25, 0.75, 0.2379], ["Ge", 0.5, 0.0, 0.2379], ["Ge", 0.75, 0.25, 0.2379], ["Ge", 0.5, 0.5, 0.2379], ["Ge", 0.75, 0.75, 0.2379], ["Ge", 0.125, 0.375, 0.1983], ["Ge", 0.375, 0.125, 0.1983], ["Ge", 0.125, 0.875, 0.1983], ["Ge", 0.375, 0.625, 0.1983], ["Ge", 0.625, 0.375, 0.1983], ["Ge", 0.875, 0.125, 0.1983], ["Ge", 0.625, 0.875, 0.1983], ["Ge", 0.875, 0.625, 0.1983], ["Ge", 0.0, 0.25, 0.1586], ["Ge", 0.25, 0.0, 0.1586], ["Ge", 0.0, 0.75, 0.1586], ["Ge", 0.25, 0.5, 0.1586], ["Ge", 0.5, 0.25, 0.1586], ["Ge", 0.75, 0.0, 0.1586], ["Ge", 0.5, 0.75, 0.1586], ["Ge", 0.75, 0.5, 0.1586], ["Ge", 0.125, 0.125, 0.119], ["Ge", 0.375, 0.375, 0.119], ["Ge", 0.125, 0.625, 0.119], ["Ge", 0.375, 0.875, 0.119], ["Ge", 0.625, 0.125, 0.119], ["Ge", 0.875, 0.375, 0.119], ["Ge", 0.625, 0.625, 0.119], ["Ge", 0.875, 0.875, 0.119], ["Ge", 0.9979, 0.0035, 0.0783], ["Ge", 0.254, 0.2503, 0.0785], ["Ge", 0.0054, 0.493, 0.0782], ["Ge", 0.2492, 0.756, 0.0788], ["Ge", 0.5056, 0.994, 0.0788], ["Ge", 0.7558, 0.2499, 0.0795], ["Ge", 0.4957, 0.503, 0.08], ["Ge", 0.7569, 0.7463, 0.078], ["Ge", 0.1402, 0.3809, 0.0359], ["Ge", 0.3754, 0.1156, 0.0407], ["Ge", 0.128, 0.8852, 0.0383], ["Ge", 0.381, 0.6374, 0.0396], ["Ge", 0.6207, 0.3726, 0.0438], ["Ge", 0.8927, 0.1437, 0.0368], ["Ge", 0.6404, 0.8788, 0.0374], ["Ge", 0.8777, 0.6118, 0.0381], ["Ge", 0.0489, 0.2429, 0.9924], ["Ge", 0.2436, 0.0189, 0.9955], ["Ge", 0.0203, 0.734, 0.0035], ["Ge", 0.2454, 0.5404, 0.9964], ["Ge", 0.5095, 0.2355, 0.0047], ["Ge", 0.7439, 0.0378, 0.0002], ["Ge", 0.5281, 0.7386, 0.9995], ["Ge", 0.7281, 0.4946, 0.0004], ["O", 0.3716, 0.0019, 0.5894], ["O", 0.8625, 0.4177, 0.6725], ["O", 0.6089, 0.1954, 0.5819], ["Ca", 0.4851, 0.8632, 0.5626], ["O", 0.3232, 0.5703, 0.5133], ["Ca", 0.1435, 0.6189, 0.4822], ["O", 0.7112, 0.0857, 0.7664], ["Ga", 0.5701, 0.8383, 0.7986], ["O", 0.5745, 0.6127, 0.8919], ["Ca", 0.5199, 0.4797, 0.9385], ["Ca", 0.7043, 0.9798, 0.4458], ["O", 0.6411, 0.2025, 0.6825], ["O", 0.6227, 0.6141, 0.9848], ["Ca", 0.7864, 0.8257, 0.622], ["O", 0.1161, 0.1343, 0.4119], ["Ca", 0.6987, 0.2944, 0.6301], ["O", 0.4907, 0.7886, 0.9551], ["N", 0.0132, 0.1626, 0.6681], ["O", 0.2286, 0.7359, 0.442], ["Ga", 0.9906, 0.6498, 0.5579], ["O", 0.9836, 0.7225, 0.5118], ["O", 0.7994, 0.0317, 0.9547], ["O", 0.295, 0.1552, 0.6495], ["Ga", 0.9594, 0.3009, 0.6969], ["O", 0.0298, 0.634, 0.7375], ["O", 0.2137, 0.4229, 0.7991], ["O", 0.7858, 0.995, 0.5023], ["O", 0.6015, 0.1238, 0.8959], ["O", 0.2156, 0.3476, 0.5177], ["Ca", 0.2941, 0.3408, 0.9249], ["Ca", 0.9403, 0.9533, 0.9186], ["O", 0.3, 0.6537, 0.6547], ["O", 0.8746, 0.9984, 0.8601], ["Ca", 0.9078, 0.6313, 0.6909], ["O", 0.4541, 0.3624, 0.8897], ["Ca", 0.8604, 0.861, 0.7571], ["Ca", 0.7316, 0.6623, 0.9285], ["O", 0.6973, 0.1909, 0.4315], ["Ga", 0.8598, 0.3473, 0.8396], ["O", 0.5468, 0.2399, 0.8276], ["O", 0.1015, 0.8042, 0.9031], ["O", 0.1514, 0.8625, 0.6243], ["Ca", 0.1994, 0.715, 0.7131], ["Ga", 0.1503, 0.2122, 0.6375], ["O", 0.0609, 0.6118, 0.652], ["Ca", 0.9487, 0.4616, 0.6192], ["O", 0.8684, 0.2018, 0.8194], ["O", 0.3471, 0.7627, 0.7511], ["N", 0.2971, 0.9577, 0.9508], ["O", 0.616, 0.6267, 0.4168], ["N", 0.7369, 0.4266, 0.9548], ["O", 0.8765, 0.3001, 0.8908], ["Ga", 0.3651, 0.4062, 0.5249], ["Ca", 0.8629, 0.6001, 0.8442], ["O", 0.0022, 0.4844, 0.5475], ["Ga", 0.81, 0.8531, 0.8509], ["Ca", 0.8585, 0.1747, 0.474], ["O", 0.654, 0.473, 0.5969], ["Ca", 0.2912, 0.3366, 0.7528], ["Ca", 0.0324, 0.4523, 0.7628], ["Ga", 0.8911, 0.4291, 0.9329], ["O", 0.4723, 0.4571, 0.4355], ["O", 0.0897, 0.1355, 0.5931], ["O", 0.1399, 0.6518, 0.9811], ["Ca", 0.4944, 0.9722, 0.9241], ["O", 0.3261, 0.1437, 0.7436], ["O", 0.12, 0.3377, 0.7148], ["O", 0.4098, 0.3953, 0.6652], ["N", 0.0067, 0.3234, 0.9516], ["Ca", 0.7386, 0.0515, 0.5651], ["O", 0.8278, 0.315, 0.513], ["Ca", 0.5156, 0.1604, 0.7734], ["Ca", 0.2134, 0.469, 0.6738], ["O", 0.3556, 0.0961, 0.8818], ["Ga", 0.4835, 0.2106, 0.8733], ["Ga", 0.2142, 0.0652, 0.9214], ["O", 0.2738, 0.8367, 0.5265], ["O", 0.5875, 0.5643, 0.7005], ["O", 0.0813, 0.1042, 0.8948], ["Ca", 0.1917, 0.9672, 0.5723], ["Ga", 0.1407, 0.4621, 0.8429], ["Ga", 0.0343, 0.2617, 0.9033], ["Ca", 0.8769, 0.4939, 0.4961], ["O", 0.6517, 0.8325, 0.7551], ["O", 0.7073, 0.5754, 0.5223], ["O", 0.3809, 0.3947, 0.5763], ["Ca", 0.726, 0.213, 0.9329], ["O", 0.8672, 0.2631, 0.5974], ["Ca", 0.3251, 0.9507, 0.6547], ["Ca", 0.4156, 0.1927, 0.5952], ["Ga", 0.3544, 0.9644, 0.8453], ["N", 0.879, 0.3074, 0.7428], ["O", 0.53, 0.783, 0.4992], ["Ca", 0.0158, 0.9323, 0.6667], ["Ca", 0.9723, 0.9295, 0.4904], ["O", 0.9193, 0.0042, 0.4337], ["Ca", 0.554, 0.4588, 0.8415], ["Ca", 0.1548, 0.2389, 0.4723], ["Ca", 0.7217, 0.79, 0.5138], ["O", 0.8511, 0.835, 0.6883], ["Ga", 0.8559, 0.1664, 0.7669], ["O", 0.3168, 0.5231, 0.9529], ["O", 0.4979, 0.684, 0.816], ["Ca", 0.2863, 0.7574, 0.9268], ["O", 0.8469, 0.7851, 0.8966], ["Ga", 0.9411, 0.139, 0.6205], ["O", 0.4999, 0.3412, 0.74], ["O", 0.4236, 0.6867, 0.5808], ["Ga", 0.1722, 0.7029, 0.6274], ["Ga", 0.5346, 0.7427, 0.8638], ["O", 0.2085, 0.9502, 0.8237], ["Ca", 0.1274, 0.117, 0.7237], ["Ga", 0.7378, 0.5845, 0.573], ["O", 0.4924, 0.9452, 0.6907], ["N", 0.6468, 0.8586, 0.846], ["O", 0.6189, 0.1325, 0.9858], ["O", 0.9103, 0.7804, 0.8165], ["O", 0.4045, 0.8434, 0.879], ["O", 0.8671, 0.9989, 0.6138], ["N", 0.1605, 0.1411, 0.9731], ["Ca", 0.6534, 0.3463, 0.5442], ["O", 0.1575, 0.6565, 0.5751], ["Ca", 0.3783, 0.8624, 0.4728], ["O", 0.6775, 0.8656, 0.5717], ["Ca", 0.3091, 0.9479, 0.7579], ["O", 0.0253, 0.4998, 0.4479], ["Ca", 0.7019, 0.0878, 0.8381], ["O", 0.5033, 0.3652, 0.5035], ["O", 0.74, 0.451, 0.8362], ["Ca", 0.0263, 0.0697, 0.8274], ["O", 0.9736, 0.0461, 0.765], ["Ga", 0.4597, 0.4728, 0.7088], ["Ga", 0.304, 0.6935, 0.5483], ["O", 0.1302, 0.3684, 0.6241], ["O", 0.4527, 0.3008, 0.9649], ["O", 0.5052, 0.0305, 0.4411], ["O", 0.8731, 0.3507, 0.4173], ["O", 0.1764, 0.9282, 0.7056], ["O", 0.1516, 0.3483, 0.8806], ["N", 0.8675, 0.6551, 0.5937], ["Ca", 0.1066, 0.7847, 0.8397], ["Ca", 0.1895, 0.4527, 0.5726], ["O", 0.9428, 0.7828, 0.9639], ["O", 0.3181, 0.5233, 0.7296], ["O", 0.7672, 0.789, 0.4455], ["Ca", 0.4409, 0.2063, 0.6898], ["Ca", 0.699, 0.3676, 0.7172], ["Ca", 0.501, 0.2636, 0.4494], ["Ca", 0.6712, 0.0135, 0.7043], ["Ca", 0.9951, 0.2664, 0.5481], ["Ca", 0.4605, 0.5329, 0.6194], ["O", 0.4591, 0.9699, 0.8045], ["O", 0.1924, 0.6153, 0.8449], ["O", 0.0306, 0.1222, 0.5025], ["O", 0.3097, 0.2473, 0.4339], ["Ca", 0.3218, 0.6128, 0.79], ["O", 0.9823, 0.4506, 0.8265], ["Ga", 0.9857, 0.7035, 0.9182], ["N", 0.9146, 0.5651, 0.9074], ["Ca", 0.5271, 0.5841, 0.4862], ["Ca", 0.5144, 0.7543, 0.7157], ["O", 0.3722, 0.8745, 0.407]]}, "definitions": "The barrier for holes is the channel's valence edge less the insulator's, and that for electrons is the insulator's conduction edge less the channel's. By our own rule, the glass's valence edge passes over one filled level for every 20 anions, which in oxides usually puts it 0.2 to 0.7 eV under the highest, and with nitrogen can put it further. Its conduction edge passes over up to as many empty levels that are spread over fewer than ten atoms.", "run_times": ["r²SCAN and HSE06 on the channel's crystal in our DFT code (8 atoms): 44 s on 16 vCPUs (Intel Xeon).", "melt, quench and vibrations of the glass with PET-MAD, 6 runs (113 atoms): 1,853 to 2,839 s each on 4 vCPUs (AMD EPYC).", "r²SCAN relaxation of the glass in our DFT code, 6 runs (113 atoms): 197 to 545 s each on 16 vCPUs (AMD EPYC).", "levels of the glass in our DFT code, once with HSE06 and twice with dielectric-dependent PBE0, 6 runs (113 atoms): 411 to 790 s each on 16 vCPUs (AMD EPYC, Intel Xeon).", "melt and quench of the insulator on the channel with PET-MAD, 10 runs (250 atoms): 606 to 1,412 s each on 16 vCPUs (AMD EPYC, Intel Xeon).", "r²SCAN relaxation of the stack in our DFT code, 10 runs (250 atoms): 272 to 870 s each on 16 vCPUs (AMD EPYC)."]}